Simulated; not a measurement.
{"formula": "Sr2TbRuO6", "space_group": "P2_1/c", "property": "dielectric response", "method": {"name": "r²SCAN finite displacements for the vibrations and the Born charges, by forces and Berry phases, and HSE06 perturbation theory for the electronic permittivity, at 0 K, in its magnetic order", "program": "our DFT code", "known_error": "In our tests of this method on magnetic insulators in which HSE06 gave a value, most of them with a U, the electronic permittivity was typically 5% from the measured one (12 crystals, whose mean errors reached 10%), and the static one typically 7% (15, many measured at room temperature, whose mean errors reached 21%), but no tested crystal had 4f in the core or had a moment on a 4d or 5d metal."}, "notes": ["Perturbation theory here doesn't take r²SCAN with spin, so the electronic permittivity is HSE06's, on the same structure.", "The indices and the reflectance, at normal incidence, hold well below the gap and above the vibrations, and the polarisability is by Clausius and Mossotti's relation. A single permittivity is a mean over directions, and the single index and the reflectance follow from the mean electronic permittivity. The principal indices are listed lowest first, and the birefringence is their spread.", "Tensors have x along a and y in the plane of a and b, and a Born tensor is that of the atom at its site's listed position, with a row for each direction of the field. An element's sites are numbered in the structure's order.", "The listed frequencies are harmonic, at Γ and transverse, with each degenerate set given once. Stability away from Γ wasn't calculated.", "The remaining notes are on the crystal's structure and ground state.", "Tb is calculated as trivalent, with its 4f electrons held in the core, so their moment and levels are left out. Its PAW file is pslibrary's, regenerated with an added f projector that was set by agreement with VASP.", "Tb's filled 4f level can really lie above the anions' bands, and narrow the gap greatly.", "r²SCAN can choose the wrong magnetic order, or give one to a crystal that really has none."], "caution": "Some of these results are doubtful; see the notes after them.", "values": {"static_permittivity": 22.0, "electronic_permittivity": 4.82, "ionic_permittivity": 17.2, "refractive_index": 2.19, "principal_refractive_indices": [2.187, 2.194, 2.204], "birefringence": 0.017, "reflectance_below_the_gap": 0.14, "electronic_polarisability_Å3_per_formula_unit": 18.4, "static_permittivity_tensor": [[21.2, 0, 0], [0, 22.3, 0], [0, 0, 22.5]], "electronic_permittivity_tensor": [[4.79, 0, -0.02], [0, 4.81, 0], [-0.02, 0, 4.85]], "born_charges_e": [{"site": "Sr", "mean": 2.48, "tensor": [[2.52, -0.14, -0.1], [-0.17, 2.48, 0.07], [0.06, 0.13, 2.45]]}, {"site": "Tb", "mean": 5.27, "tensor": [[5.26, -0.51, 0.76], [0.42, 5.29, 0.03], [-0.62, 0.17, 5.26]]}, {"site": "Ru", "mean": 6.14, "tensor": [[6.13, -0.21, -0.31], [0.07, 6.16, -0.06], [0.15, -0.05, 6.13]]}, {"site": "O1", "mean": -2.72, "tensor": [[-1.82, -0.01, -0.42], [-0.09, -1.62, 0.12], [-0.32, 0.08, -4.73]]}, {"site": "O2", "mean": -2.73, "tensor": [[-3.43, 1.54, 0.15], [1.47, -3.05, -0.1], [0.26, -0.12, -1.71]]}, {"site": "O3", "mean": -2.73, "tensor": [[-2.96, -1.44, 0.15], [-1.56, -3.53, 0.26], [0.24, 0.31, -1.71]]}], "infrared_active_frequencies_cm-1": [82, 88, 101, 117, 121, 122, 131, 144, 145, 183, 190, 194, 203, 203, 210, 265, 267, 277, 287, 307, 333, 348, 359, 365, 382, 393, 427, 510, 515, 526, 526, 531, 546], "permittivity_that_each_adds": [0.05, 0.22, 0.11, 0.41, 0.03, 0.33, 1.13, 0.57, 0.48, 1.82, 2.23, 2.51, 0.71, 0.5, 0.14, 0.0, 0.02, 0.05, 0.03, 0.16, 0.0, 0.8, 0.83, 1.01, 0.07, 0.03, 0.01, 0.14, 0.98, 0.92, 0.07, 0.82, 0.0], "other_optical_frequencies_cm-1": [98, 111, 113, 128, 139, 145, 150, 155, 170, 216, 247, 262, 329, 354, 385, 393, 399, 425, 565, 566, 574, 691, 733, 758], "highest_polar_longitudinal_frequency_cm-1": 727}, "structure": {"cell": {"a": 5.777, "b": 5.828, "c": 9.99, "beta": 124.94}, "sites": [["Sr", "4e", 0.259, 0.0357, 0.7507], ["Tb", "2a", 0, 0, 0], ["Ru", "2d", 0.5, 0, 0.5], ["O", "4e", 0.1931, 0.019, 0.2677], ["O", "4e", 0.2703, 0.698, 0.0386], ["O", "4e", 0.3459, 0.23, 0.0408]], "relaxed_in": "r²SCAN", "starting_structure": "a measured one from the Crystallography Open Database"}, "ground_state": {"method": "r²SCAN", "program": "our DFT code", "energy_above_hull_meV_per_atom": 0, "magnetic_order_without_4f_moments": "antiferromagnetic"}, "notes_on_the_results": {"notes": ["Of the 17.2 that the ions add to the mean permittivity, 2.51 comes from the vibration at 194 cm⁻¹ (kinetic energy 48% Tb, 34% O and 16% Ru), 2.23 from that at 190 cm⁻¹ (52% Tb, 33% O and 12% Ru) and 1.82 from that at 183 cm⁻¹ (37% O, 36% Tb and 26% Ru). The lowest vibration that adds 0.1 or more is at 88 cm⁻¹ (51% Tb and 38% Sr), and adds 0.22. The polar vibrations' mean frequency, weighted by what each adds and taken over inverse squares, is 193 cm⁻¹.", "The lowest optical vibration's kinetic energy is 44% Sr, 36% Tb and 11% O, and the highest one's 100% O.", "Where the gap without exact exchange is narrow or closed, as it is here, HSE06's electronic permittivity can be far off.", "The structure's symmetry forbids piezoelectricity.", "For comparison, the crystal was relaxed again and calculated wholly in PBEsol, with a U of 3.5 eV on Ru. Its volume there is 1.6% smaller. Its gap on the k-mesh is then 1.19 eV. That gives a mean electronic permittivity of 5.97 and a static one of 22.9, with the lowest vibration at 80 cm⁻¹. That relaxation, and any run in PBEsol with phonons or Berry phases, count in this record's times, but not in its values.", "The remaining notes are on the crystal's structure and ground state.", "Without a U, the gap in r²SCAN of a compound with moments on an open d shell can be several times too narrow.", "The ground state leaves out spin–orbit coupling, which is strong on Ru, and can change or remove the moments, and with them the order and any gap."]}, "run_times": {"this_property": ["Our DFT code, r²SCAN finite-difference Γ-point phonons with their ground state (20 atoms, 90 k-points, spin-polarised): 35 min on 16 vCPUs (AMD EPYC).", "Our DFT code, r²SCAN single point with Berry-phase polarisation, 31 runs (20 atoms, 245 k-points, spin-polarised): 29 to 71 s each on 16 vCPUs (AMD EPYC), summing to 29 min.", "Our DFT code, HSE06 single point (20 atoms, 36 k-points, spin-polarised): 8.4 min on 16 vCPUs (AMD EPYC).", "Our DFT code, HSE06 DFPT permittivity and Born charges with their ground state (20 atoms, 36 k-points, spin-polarised): 38 min on 32 vCPUs (AMD EPYC).", "Our DFT code, PBEsol+U single point (20 atoms, 36 k-points, spin-polarised): 30 s on 4 vCPUs (AMD EPYC).", "Our DFT code, PBEsol+U single point (20 atoms, 150 k-points, spin-polarised): 32 s on 16 vCPUs (AMD EPYC).", "Our DFT code, PBEsol+U relaxation (20 atoms, 36 k-points, spin-polarised, 6 steps): 48 s on 16 vCPUs (AMD EPYC).", "Our DFT code, PBEsol+U single point with band energies, 2 runs (20 atoms, 150 k-points, spin-polarised): 33 s (bands at 29 k-points) and 46 s (bands at 147 k-points) on 16 vCPUs (AMD EPYC).", "Our DFT code, PBEsol+U DFPT Γ-point phonons, permittivity and Born charges with their ground state (20 atoms, 90 k-points, 360-point k-mesh for the field's response in a reduced basis, spin-polarised): 29 min on 32 vCPUs (AMD EPYC).", "Together these used 55 vCPU-hours."]}}